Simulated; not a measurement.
{"formula": "Ti3VC2Sb2", "space_group": "P3m1", "property": "relaxed structure and formation energy", "method": {"name": "r²SCAN", "program": "dft", "known_error": "On compounds other than oxides and halides in our tests, it missed measured formation enthalpies by 0.06 eV per atom and volumes by 1.6% on average. Its competing phases and elements may have used any of our builds. Put on one zero, their energies agreed within 0.13 meV per atom in nine of ten, but about one magnetic run in fifty ended in another state."}, "notes": ["A learned potential took the relaxation's first steps, and DFT finished it. No distortion of lower symmetry was looked for, except any that an order of spins or orbitals brings, so the crystal may be unstable against one.", "The values with spin–orbit coupling rest on a further run, with no atom moved. All the others leave it out.", "The hull is built from a list of measured and predicted phases of these elements, in the same method. Most of those were relaxed by a learned potential and then loosely by DFT, which in a few left the potential's cell as it was.", "In our tests the cohesive energies of 22 transition metals missed by 0.4 eV per atom on average, and a compound carries its elements' errors in proportion.", "The states at the Fermi level are averaged over about 0.1 eV.", "A label such as Ti1 counts that element's sites, in the structure's order.", "Our list of phases has no other structure of this formula, so none was compared."], "structure": {"cell": {"a": 3.234, "c": 12.841}, "sites": [["Ti", "1a", 0, 0, 0], ["Ti", "1a", 0, 0, 0.3449], ["Ti", "1b", "1/3", "2/3", 0.514], ["V", "1b", "1/3", "2/3", 0.8436], ["C", "1c", "2/3", "1/3", 0.4291], ["C", "1c", "2/3", "1/3", 0.9181], ["Sb", "1a", 0, 0, 0.6851], ["Sb", "1b", "1/3", "2/3", 0.1733]], "relaxed_in": "r²SCAN", "before_relaxation": {"source": "a calculated one, made by putting other elements into a structure from the Materials Project or the Crystallography Open Database and relaxing it with the learned potential PET-OMat", "space_group": "P3m1", "cell": {"a": 3.245, "c": 12.905}, "sites": [["Ti", "1a", 0, 0, 0], ["Ti", "1a", 0, 0, 0.3438], ["Ti", "1b", "1/3", "2/3", 0.5118], ["V", "1b", "1/3", "2/3", 0.8425], ["C", "1c", "2/3", "1/3", 0.4277], ["C", "1c", "2/3", "1/3", 0.9176], ["Sb", "1a", 0, 0, 0.6834], ["Sb", "1b", "1/3", "2/3", 0.1731]]}}, "values": {"formation_energy_eV_per_atom": -0.676, "energy_above_hull_meV_per_atom": 32, "cohesive_energy_eV_per_atom": 5.56, "band_gap_eV": 0.0, "states_at_fermi_level_per_eV_per_atom": 0.43, "unenhanced_sommerfeld_coefficient_mJ_per_K2_per_mol_of_atoms": 1.01, "density_g_per_cm3": 6.6, "volume_Å3_per_atom": 14.54, "magnetic_order": "none", "formation_energy_with_spin_orbit_eV_per_atom": -0.675, "band_gap_with_spin_orbit_eV": 0.0, "states_at_fermi_level_with_spin_orbit_per_eV_per_atom": 0.43, "dimensions_of_bonding": 3, "is_polar": true, "nearest_neighbours_Å": {"V–C": 2.1, "Ti–C": 2.14, "V–Sb": 2.76, "Ti–Sb": 2.88}, "neighbours": {"Ti1": "3 C at 2.14 Å, 3 V at 2.74 Å, 3 Sb at 2.90 Å and 6 Ti at 3.23 Å", "Ti2 and Ti3": "3 C at 2.16 Å, 9 Ti (3 at 2.86 and 6 at 3.23 Å) and 3 Sb at 2.88 to 2.89 Å", "V": "3 C at 2.10 Å, 3 Ti at 2.74 Å, 3 Sb at 2.76 Å and 6 V at 3.23 Å", "C1": "6 Ti at 2.16 Å [CTi₆ octahedron, angles 83 to 97°]", "C2": "3 V at 2.10 Å and 3 Ti at 2.14 Å [CV₃Ti₃ octahedron, angles 81 to 101°]", "Sb1": "3 V at 2.76 Å, 3 Ti at 2.88 Å and 6 Sb at 3.23 Å", "Sb2": "6 Ti (3 at 2.89 and 3 at 2.90 Å) and 6 Sb at 3.23 Å [anticuboctahedron]"}, "lowest_mixture_of_other_formulas": [{"formula": "Ti3C2Sb", "space_group": "P6_3/mmc", "share_of_atoms": 0.75, "formation_energy_eV_per_atom": -0.852, "structure_is_from": "OQMD"}, {"formula": "VSb", "space_group": "Cmcm", "share_of_atoms": 0.25, "formation_energy_eV_per_atom": -0.275, "structure_is_from": "the Materials Project"}], "energy_above_that_mixture_meV_per_atom": 32}, "notes_on_the_results": {"notes": ["Through its 3 C, Ti1 shares edges with 3 V, and corners with 6 Ti (Ti–C–Ti 98°) and 3 V. Through their 3 C, Ti2 and Ti3 each share edges with 3 Ti, and corners with 9 Ti (Ti–C–Ti 97 to 180°). Through its 3 C, V shares edges with 3 Ti, and corners with 3 Ti and 6 V (V–C–V 101°). That count leaves out Sb.", "The formation energy is relative to ω-Ti (lower in r²SCAN than its usual form), bcc V, graphite and rhombohedral Sb.", "No lower state came from starting with parallel or opposed spins."]}, "run_times": {"relaxation_and_ground_state": ["r²SCAN single point, 9 runs: from 5 s (8 atoms, 288 k-points, light settings) to 92 s (16 atoms, 144 k-points, spin-polarised, light settings) on 4 vCPUs, summing to 3.4 min.", "r²SCAN relaxation, 2 runs (8 atoms): 13 s (432 k-points, 5 steps) and 26 s (900 k-points, 4 steps) on 4 vCPUs.", "r²SCAN single point with band energies (8 atoms, 432 k-points, bands at 221 k-points): 22 s on 4 vCPUs (Intel Xeon 6975P-C).", "r²SCAN single point with density of states (8 atoms, 225 k-points, 1,800-point k-mesh for the density of states): 11 s on 4 vCPUs (Intel Xeon 6975P-C).", "r²SCAN+SOC single point with density of states (8 atoms, 225 k-points, 1,800-point k-mesh for the density of states): 31 s on 4 vCPUs (AMD EPYC 9R45).", "Together these used 20 vCPU-minutes."]}}